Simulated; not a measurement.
{"formula": "Zr5Zn2Sb", "space_group": "I4/mcm", "property": "relaxed structure and formation energy", "method": {"name": "r²SCAN", "program": "dft", "known_error": "On alloys and other crystals with few anions or none in our tests, it missed measured formation enthalpies by 0.05 eV per atom and volumes by 1.5% on average. Its competing phases and elements may have used any of our builds. Put on one zero, their energies agreed within 0.13 meV per atom in nine of ten, but about one magnetic run in fifty ended in another state."}, "notes": ["A learned potential took the relaxation's first steps, and DFT finished it. No distortion of lower symmetry was looked for, except any that an order of spins or orbitals brings, so the crystal may be unstable against one.", "The values with spin–orbit coupling rest on a further run, with no atom moved and the spins started along c. All the others leave it out.", "The hull is built from a list of measured and predicted phases of these elements, in the same method. Most of those were relaxed by a learned potential and then loosely by DFT, which in a few left the potential's cell as it was.", "In our tests the cohesive energies of 22 transition metals missed by 0.4 eV per atom on average, and a compound carries its elements' errors in proportion.", "The states at the Fermi level are averaged over about 0.1 eV.", "A label such as Zr1 counts that element's sites, in the structure's order.", "The formation energy is relative to ω-Zr (lower in r²SCAN than its usual form), hcp Zn and rhombohedral Sb.", "Our list of phases has no other structure of this formula, so none was compared.", "r²SCAN can give a metal moments that are too large, or that the real one lacks, and can choose the wrong order."], "structure": {"cell": {"a": 7.253, "c": 12.768}, "sites": [["Zr", "4c", 0, 0, 0], ["Zr", "16l", 0.1634, 0.6634, 0.1477], ["Zn", "8h", 0.3713, 0.8713, 0], ["Sb", "4a", 0, 0, 0.25]], "relaxed_in": "r²SCAN", "before_relaxation": {"source": "a calculated one from the Alexandria database", "space_group": "I4/mcm", "cell": {"a": 7.269, "c": 12.681}, "sites": [["Zr", "4c", 0, 0, 0], ["Zr", "16l", 0.1578, 0.6578, 0.1524], ["Zn", "8h", 0.3679, 0.8679, 0], ["Sb", "4a", 0, 0, 0.25]]}}, "values": {"formation_energy_eV_per_atom": -0.418, "energy_above_hull_meV_per_atom": 51, "cohesive_energy_eV_per_atom": 4.66, "band_gap_eV": 0.0, "states_at_fermi_level_per_eV_per_atom": 0.68, "unenhanced_sommerfeld_coefficient_mJ_per_K2_per_mol_of_atoms": 1.6, "density_g_per_cm3": 7.01, "volume_Å3_per_atom": 20.99, "magnetic_order": "ferromagnetic", "kind_of_order_is_decided_in_this_method": true, "net_moment_μB_per_formula_unit": 4.41, "formation_energy_with_spin_orbit_eV_per_atom": -0.418, "band_gap_with_spin_orbit_eV": 0.0, "states_at_fermi_level_with_spin_orbit_per_eV_per_atom": 0.69, "dimensions_of_bonding": 3, "is_polar": false, "nearest_neighbours_Å": {"Zn–Zn": 2.64, "Zr–Zn": 2.85, "Zr–Sb": 3.01}, "neighbours": {"Zr1": "4 Zn at 2.85 Å, 2 Sb at 3.19 Å and 8 Zr at 3.30 Å", "Zr2": "3 Zn at 2.85 Å, 2 Sb at 3.01 Å and 6 Zr at 3.16 to 3.53 Å", "Zn": "1 Zn at 2.64 Å and 8 Zr at 2.85 Å", "Sb": "10 Zr (8 at 3.01 and 2 at 3.19 Å)"}, "lowest_mixture_of_other_formulas": [{"formula": "Zr6ZnSb2", "space_group": "P-62m", "share_of_atoms": 0.562, "formation_energy_eV_per_atom": -0.619, "structure_is_from": "OQMD"}, {"formula": "ZrZn", "space_group": "Pm-3m", "share_of_atoms": 0.375, "formation_energy_eV_per_atom": -0.322, "structure_is_from": "the Materials Project"}, {"formula": "Zr", "share_of_atoms": 0.062}], "energy_above_that_mixture_meV_per_atom": 51}, "run_times": {"relaxation_and_ground_state": ["The learned potential PET-MAD, first guess at the structure, which DFT may not use (16 atoms): 9 s on 4 vCPUs (AMD EPYC).", "r²SCAN single point, 7 runs (16 atoms): from 16 s (5×5×5 k-mesh, light settings) to 73 s (5×5×5 k-mesh, spin-polarised, light settings) on 4 vCPUs (Intel Xeon), summing to 4.9 min.", "r²SCAN single point, 16 runs (spin-polarised): from 13 s (32 atoms, 64 k-points, light settings) to 3.5 min (64 atoms, 64 k-points) on 16 vCPUs, summing to 11 min.", "r²SCAN relaxation, 3 runs (spin-polarised): from 24 s (16 atoms, 147 k-points, 7 steps) to 95 s (64 atoms, 32 k-points, 5 steps) on 16 vCPUs, summing to 2.6 min.", "r²SCAN single point, 2 runs (16 atoms, 5×5×5 k-mesh, spin-polarised, light settings): 93 s to 1.7 min each on 16 vCPUs.", "r²SCAN single point with band energies (16 atoms, 256 k-points, bands at 70 k-points, spin-polarised): 34 s on 16 vCPUs (Intel Xeon).", "r²SCAN single point with density of states (16 atoms, 75 k-points, 600-point k-mesh for the density of states, spin-polarised): 21 s on 16 vCPUs (Intel Xeon).", "r²SCAN+SOC single point with density of states (16 atoms, 75 k-points, 600-point k-mesh for the density of states): 38 s on 16 vCPUs (AMD EPYC).", "Together these used 5.3 vCPU-hours."]}}